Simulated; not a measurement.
{"formula": "HgCd2O3", "space_group": "R-3m", "property": "orbital make-up of the electronic states", "method": {"name": "r²SCAN, with Löwdin's projections of the states", "program": "our DFT code", "known_error": "In our tests on 61 crystals, our DFT code and VASP agreed within 0.05 eV on a centre and 1 point on a share nine times in ten, but another choice of orbitals often changes a share by 10 to 60% of itself, and typically moves a centre by 0.1 eV, or by 0.3 for an early metal's d and 0.7 for a metal's p."}, "notes": ["Our DFT code projects the states on free atoms' orbitals, made orthogonal by Löwdin's method, and our own script averages over energy, so counts and shares are approximate.", "A shell's centre is the mean energy of the middle 80% of its filled states, over all its element's atoms, and its marks are the means around their 10% and 90% points. Its count includes its share of the bonds, so a formally empty shell has one too.", "What a shell has below the lowest energy that is counted, as in the 2s bands of N, O and F, is left out, so its count can be short.", "In our tests against measurement (in arXiv:1505.05245 and arXiv:2007.11150), r²SCAN put the d states of Zn and Cd 1.6 to 3.2 eV too high.", "Energies are from the valence-band top, and states are counted down to −12 eV, or −17 for Hg 5d and Cd 4d. A shell may have gaps between its marks, so its centre is a mean and needn't be a level. Weight in a distant band can pull a mark far out, and the centre too.", "The shares of the highest filled and the lowest empty state are means over any states that are degenerate with them. Those within 0.3 eV can differ, since a flatter band nearby can outweigh that state.", "These states are calculated without spin–orbit coupling, which would split Hg 5d.", "The remaining notes are on the crystal's structure and ground state.", "The gap of an oxide of Zn, Cd, In or tetravalent Sn in r²SCAN is often half the real one."], "caution": "Some of these results are doubtful; see the notes after them.", "values": {"filled_shells": {"Hg 5d": {"electrons_per_atom": 9.6, "centre_eV": -6.91, "lower_mark_eV": -7.8, "upper_mark_eV": -5.3}, "Cd 4d": {"electrons_per_atom": 9.9, "centre_eV": -6.52, "lower_mark_eV": -7.1, "upper_mark_eV": -5.1}, "O 2p": {"electrons_per_atom": 5.2, "centre_eV": -2.39, "lower_mark_eV": -6.3, "upper_mark_eV": -0.5}}, "shares_within_0.3_eV_of_the_valence_band_top_percent": {"O 2p": 85, "Cd 4d": 11, "Hg 5d": 2, "the rest": 2}, "shares_within_0.3_eV_of_the_conduction_band_bottom_percent": {"O 2p": 14, "Hg 5d": 8, "the rest": 78}, "shares_of_the_highest_filled_state_percent": {"O 2p": 85, "Cd 4d": 12, "Hg 5d": 2, "the rest": 1}, "shares_of_the_lowest_empty_state_percent": {"Hg 5d": 9, "O 2p": 5, "the rest": 86}}, "structure": {"cell": {"a": 3.42, "c": 26.828}, "sites": [["Hg", "3a", 0, 0, 0], ["Cd", "6c", 0, 0, 0.216], ["O", "3b", 0, 0, 0.5], ["O", "6c", 0, 0, 0.0736]], "relaxed_in": "r²SCAN", "starting_structure": "a calculated one from the Alexandria database"}, "ground_state": {"method": "r²SCAN", "program": "our DFT code", "energy_above_hull_meV_per_atom": 7, "magnetic_order": "none"}, "notes_on_the_results": {"notes": ["The rest of the states lies in shells that aren't named, such as most elements' outer s, or in no orbital, as between the atoms. At the conduction-band bottom it is so large that the named shells are a poor description. Most metals' empty p shells aren't projected on, so their neighbours' counts and shares take in part of that weight."]}, "run_times": {"this_property": ["Our DFT code, r²SCAN single point with density of states (6 atoms, 10×10×10 k-mesh, 19×19×19 k-mesh for the density of states): 13 s on 16 vCPUs (AMD EPYC)."]}}